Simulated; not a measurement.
{"formula": "HgPu2Br6", "space_group": "C2/m", "property": "magnetic ordering temperature, exchange couplings and magnons", "method": {"name": "r²SCAN+rVV10 fit to collinear orders' energies, with a classical Monte Carlo", "program": "The DFT code and UppASD 6.0.2", "known_error": "Our tests had too few crystals with such spins to give its error."}, "notes": ["The couplings are from the energies of collinear orders, with the relaxed crystal held. 13 runs were made, in cells of up to 36 atoms. The k-meshes have 16 to 30 points.", "The Curie–Weiss temperature is much rougher than an ordering temperature, and can have the wrong sign where couplings compete.", "With the same couplings, quantum spins S would have mean-field and Curie–Weiss temperatures (S + 1)/S times as large as these classical ones.", "The remaining notes are on the crystal's structure and ground state.", "A partly filled 5f shell has several states in r²SCAN, and a calculation can end in one that is up to 0.1 eV per atom above the lowest, with another gap and another ranking of the magnetic orders. An order of the 5f electrons can distort a crystal far more here than it really does: in our tests it strained a cubic one by 3.5%.", "r²SCAN puts the filled 5f levels of plutonium too high and the empty ones too low, so the real gap may be much wider than r²SCAN's, as it was by 1.5 to 2 eV in our tests of three dioxides.", "r²SCAN+rVV10 can choose the wrong magnetic order, or give one to a crystal that really has none."], "caution": "Some of these results are doubtful; see the notes after them.", "structure": {"cell": {"a": 7.301, "b": 13.647, "c": 7.06, "beta": 96.31}, "sites": [["Hg", "2a", 0, 0, 0], ["Pu", "4h", 0, 0.3394, 0.5], ["Br", "4i", 0.3816, 0, 0.7225], ["Br", "8j", 0.1668, 0.2047, 0.2566]], "relaxed_in": "r²SCAN+rVV10", "starting_structure": "a calculated one from the Alexandria database"}, "values": {"neel_temperature_K": null}, "ground_state": {"method": "r²SCAN+rVV10", "program": "dft", "energy_above_hull_meV_per_atom": 123, "magnetic_order": "antiferromagnetic"}, "notes_on_the_results": {"notes": ["Because of the f moments of Pu, none of the figures below is given as a value.", "They are fitted to E = −Σ J e·e over pairs of unit vectors, so a positive J favours parallel spins. There are 7 couplings, out to 8.3 Å, which take in those of longer bonds. Of the couplings, 2 are too small to tell from none, and taken as none. The fit misses the energies by 0.03 meV per spin, where those energies span 6.5 meV per spin. The spins are Pu 5.0 μB, by the orders' net moments. Spin–orbit coupling is left out, and the functional describes the f moments of Pu badly, so what follows may be far from the truth.", "The chief couplings in meV, each with the first atom's number of such neighbours and how their spins lie: Pu–Pu +4.76 (1 at 4.39 Å, parallel), −0.81 (2 at 4.39 Å, opposed), +0.03 (2 at 7.06 Å, opposed), +0.09 (4 at 7.74 Å, opposed), +0.03 (2 at 7.97 Å, parallel).", "All of one atom's couplings add up to: Pu +6.04 meV. In such a sum each counts as positive where it favours this order. In the model, parallel spins lie 1.2 meV per spin above this order, with the structure held.", "In the model this order is stable against every small turn, so no spiral, canting or other order lies lower.", "In a classical Monte Carlo (UppASD) it orders at 3.2 K, against 23 K in mean field. In one direction its order has next to no stiffness, since its layers or chains are hardly coupled or since couplings cancel, and a lone layer or chain of such spins never quite orders. So the Monte Carlo's figure is only an estimate: the temperature at which the order spreads across the finite sample that was simulated, or across one of its layers. Whether and where the real crystal orders would depend on its anisotropy and on quantum fluctuations, which are left out. The Curie–Weiss temperature is +14 K for these classical spins.", "Magnons, by UppASD's linear spin-wave theory without anisotropy: their band is 4.3 meV wide, and long waves travel at 0.43 km/s in the fastest direction. The long waves' speed in the slowest direction couldn't be settled.", "The remaining notes are on the crystal's structure and ground state.", "The crystal's relaxation began in space group P-31m with 9 atoms in the primitive cell, and didn't keep that symmetry.", "The ground state's moments on plutonium are the spins alone, without the orbital moments that spin–orbit coupling brings. The real moments on plutonium, and their order, may be quite different, or they may vanish."]}, "run_times": {"this_property": ["r²SCAN+rVV10 single point, 13 runs (spin-polarised): from 64 s (18 atoms, 30 k-points) to 15 min (36 atoms, 18 k-points) on 16 vCPUs (Intel Xeon), summing to 75 min.", "UppASD, classical Heisenberg Monte Carlo temperature scan with the model's ground state and spin waves (4 spins and 22 couplings per cell, supercells of some thousands of spins): 40 s on 16 vCPUs (AMD EPYC).", "Together these used 20 vCPU-hours."]}}